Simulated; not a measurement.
{"fragment": "NH3", "formula": "H3N", "covered_by": "I*, 7 in the cell, or 6.3 a nm²", "face": "Mo(321)", "about": "Part of a network of reactions for the thermal atomic layer deposition of Mo on itself. The slab was cut from the crystal at rev-vdW-DF2's lattice (a = 3.149 Å), and is 8.2 Å thick, with its lowest 45% of atoms held. It has narrow (110) terraces, between close-packed steps. In rev-vdW-DF2's tests of this slab with Cl, CO and an adatom, a finer k-mesh than the energies' moved an energy of adsorption by up to 0.02 eV (0.9%), a wider cell (where the site was the same) by 0.010 eV (0.5%), and more held layers by 0.007 eV (0.4%), where the percentages are of those energies' mean size.", "method": "Plane-wave PAW DFT in our DFT code. rev-vdW-DF2 made the structures and vibrations, from starts that learned potentials proposed, and r²SCAN+rVV10, optB88-vdW and RPBE are single points on those structures. optB88-vdW is close kin to rev-vdW-DF2, so their agreement shows little. RPBE has no dispersion, so it binds large fragments too weakly, to the slab and to each other. A star marks what is adsorbed. Energies are electronic, with no zero-point energy unless they say so. PET-MAD ran with D3 dispersion. The slab is Mo66, with its lowest 30 atoms held, in a cell of 1.11 nm² by 25 Å, with a dipole correction. Its k-mesh is 2×2 shifted for structures and 3×3 for energies, which are extrapolated from a Gaussian smearing of 0.2 eV. Each energy had a search for lower electronic states. rev-vdW-DF2's also tested for a magnet, and the other methods have spin only where it found one. In a bond or a structure the slab's atoms are marked (s) and the layer's (l), and z is from the slab's highest atom under the layer alone. Atoms count as bonded within 1.22 times the sum of their covalent radii plus 0.1 Å, and hollows of different stacking aren't told apart. Wavenumbers are with the slab held still, so by the reduced mass the stretch of a bond to one of its atoms is too low, by up to about half where that atom is much the lighter. The layer is held still too, so the stretch of a heavy atom's bond to one of its light atoms can be several times too low. The layer's copies are spectators, and whatever the equation names is added to them. Every structure has that same count, which stay whole on the slab but are arranged anew, and its energy is taken against the layer alone, as its own search arranged it, which needn't be the lowest way. What is added can squeeze the spectators into the rest of a small cell, which can cost more than on a wide face at this coverage. Only a metal atom that is added, bare or in a complex, may bond to spectators, and not if one of its ligands is their like. Any other bond to one counts as another species, and so as another step. Whether such a layer would form, or last at a process's temperature, isn't tested here.", "the_layer_alone_in_rev-vdW-DF2": {"copies_by_their_bonds": {"I to 3 Mo": 3, "I to 2 Mo": 3, "I to 5 Mo": 1}}, "known_errors": ["Against 9 binding energies of H, O and small molecules on Ru, Rh and Ir, derived from measurements, the mean absolute error was 0.33 eV (29% of the mean size) in rev-vdW-DF2, 0.49 (43%) in r²SCAN+rVV10, 0.33 (29%) in optB88-vdW and 0.29 (25%) in RPBE. In rev-vdW-DF2, all of them were too strong. RPBE's error is mostly that of NH₃ and two alkanes, which it binds too weakly or not at all. In rev-vdW-DF2, 7 differences between them of over 0.2 eV (0.61 on average) were 25% off, and 100% had the right sign. So rev-vdW-DF2 missed our pass mark (0.2 eV and 25%, with differences under 50% off and 85% right in sign). Trends between faces are barely tested. No measured case had a halogen, a precursor or a large ligand, or was on Mo or a compound.", "That check is of clean faces. Among spectators only two values were checked, water's binding among O on Ru and CO's barrier to burning among O on Rh (with 0.44 of a layer, against the measured 0.5), and the mean absolute error was 0.18 eV (20% of the mean size) in rev-vdW-DF2, 0.33 (37%) in r²SCAN+rVV10, 0.18 (21%) in optB88-vdW and 0.27 (30%) in RPBE. These are too few for a pass.", "A lower arrangement may exist. A fragment that is no step's reactant has seldom had such a start.", "Of 161 random states and tops on covered faces, a search twice as long from another seed found one lower by over 0.1 eV for 29 (18%), by 1.12 eV at most, and only a higher one for 25. It found one for 1 of the 2 that had none.", "In 14 random cases with no spin in the narrower cells, VASP's r²SCAN+rVV10 gave the saddles' heights over their two ends within 0.008 eV of this program's on average (1.0% of their mean size), and 0.04 eV at worst."], "search": "The learned potential PET-MAD relaxed 68 starts, and then 32 changes to the lowest. Another learned potential relaxed the lowest again. DFT relaxed 5 of the proposed structures.", "reaction": "NH3(g) → NH3*", "its_energy_eV": {"covered": {"rev-vdW-DF2": -1.0, "r²SCAN+rVV10": -1.15, "optB88-vdW": -1.04, "RPBE": -0.46, "range": "0.69 eV, 76% of their mean size (0.15 eV without RPBE)", "signs": "agree"}, "clean": {"rev-vdW-DF2": -1.19, "r²SCAN+rVV10": -1.3, "optB88-vdW": -1.19, "RPBE": -0.76}}, "rise_from_the_clean_face_eV": {"rev-vdW-DF2": 0.18, "r²SCAN+rVV10": 0.14, "optB88-vdW": 0.15, "RPBE": 0.3, "range": "0.16 eV, 83% of their mean size (0.04 eV without RPBE)", "signs": "agree"}, "in_rev-vdW-DF2": {"bonded": "N to 1 Mo", "bonded_on_the_clean_face": "N to 1 Mo", "bonds_to_the_slab_Å": {"N1–Mo(s)": [2.28]}, "own_bonds_Å": {"N1–H2": 1.03, "N1–H3": 1.03, "N1–H4": 1.03}, "bader_charge_e": 0.06, "bader_charges_e": {"N1": -1.09, "H2": 0.39, "H3": 0.38, "H4": 0.39}, "work_function_eV": {"the_layer_alone": 4.52, "with_it": 4.22}, "wavenumbers_cm-1": "79 104 142 325 559 570 1180 1563 1574 3274 3376 3404", "to_the_nearest_spectators_Å": ["H2–I(l) 3.01", "H4–I(l) 3.20", "H3–I(l) 3.20"], "structure_Å": "N1 0.00 0.00 2.23; H2 0.38 -0.88 2.61; H3 0.45 0.77 2.74; H4 -1.00 0.04 2.44; Mo(s) 0.44 0.00 0.00; I(l) 2.83 -2.63 2.49; I(l) -2.99 2.55 2.41; I(l) 0.44 3.59 1.24"}, "run_times": ["a search for a fragment's layers with the learned potential PET-MAD (78 atoms): 1,413 s on 16 vCPUs (AMD EPYC).", "anneals by molecular dynamics, and relaxations with a learned potential, and not DFT (73 atoms): 92 s on one shared H100.", "relaxations with a learned potential, and not DFT, 2 runs (73 to 77 atoms): 1 to 2 s each on one shared H100.", "rev-vdW-DF2 relaxation of a slab in our DFT code, 9 runs (73 to 77 atoms): 122 to 303 s each on 16 vCPUs (AMD EPYC, Intel Xeon).", "rev-vdW-DF2 single point on a slab in our DFT code, with a search for lower electronic states, 3 runs (73 to 77 atoms): 36 to 555 s each on 16 vCPUs (AMD EPYC, Intel Xeon).", "a search for a fragment's poses with the learned potential PET-MAD (70 atoms): 137 s on 16 vCPUs (AMD EPYC).", "a search for a fragment's poses among spectators with the learned potential PET-MAD (77 atoms): 265 s on 16 vCPUs (Intel Xeon).", "r²SCAN+rVV10 single point on a slab in our DFT code, with a search for lower electronic states, 2 runs (73 to 77 atoms): 169 to 234 s each on 16 vCPUs (AMD EPYC).", "optB88-vdW single point on a slab in our DFT code, with a search for lower electronic states, 2 runs (73 to 77 atoms): 57 to 87 s each on 16 vCPUs (AMD EPYC).", "RPBE single point on a slab in our DFT code, with a search for lower electronic states, 2 runs (73 to 77 atoms): 58 to 60 s each on 16 vCPUs (AMD EPYC).", "rev-vdW-DF2 force constants of an adsorbate by finite differences in our DFT code (77 atoms): 371 s on 16 vCPUs (AMD EPYC)."]}